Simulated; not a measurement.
{"material": "amorphous Zr₀.₆Si₀.₄O₁.₂₂N₀.₅₂ on 4H-SiC", "family": "amorphous insulators on GaN and silicon carbide", "design": {"channel": "4H-SiC", "host": "Zr", "guest": "Si", "share": 0.4, "nitrogen": 0.3}, "what": "one periodic stack of amorphous Zr₀.₆Si₀.₄O₁.₂₂N₀.₅₂ and 4H-SiC(0001), with two interfaces", "formula": "Zr24C120H24N24O56Si136", "method": "Quenched from the melt with the learned potential PET-MAD, and partly relaxed in r²SCAN with the channel's inner planes held. The barriers use this stack's line-up, HSE06 edges for the channel, and dielectric-dependent PBE0 edges for the vibrating glass. The channel is two mirrored halves, whose backs are capped with hydrogen and face each other across a gap.", "check_against_measurements": {"summary": "Barriers for holes were compared with 18 photoemission values from three groups, mostly of simple oxides on GaN. A change of insulator within one group's values was 0.63 eV off, against 1.03 eV for predicting no change, but among the metal oxides alone it was hardly better than predicting no change. Barriers for electrons failed the same check (1.6 eV off, no better than no change), and oxynitrides, the interface's own dipole and the other properties are unchecked.", "properties": {"barrier for holes": {"bar": "missed, with an error in a change of 0.63 eV, where 0.5 was allowed and predicting no change gives 1.03", "least_change_taken_as_resolved": "0.65 eV"}}, "failed": {"barrier for electrons": "an error in a change of 1.63 eV, against a bar of 0.50 and 1.60 for predicting no change"}}, "known_limit": "Against 12 measured cases on GaN and SiC, ten of this method's conduction edges were within about 0.8 eV, as often high as low. MgO's was about 3 eV too low, and that of an oxide of Al and Ti 1.5 eV too high. So a change in the barrier for electrons between insulators was no better than predicting none.", "caveats": ["By our own rule, a cell is partly crystallised if its cations' strongest Bragg peak is over half a perfect crystal's. Glassy ones have 0.15 to 0.4 of it, and some lie between.", "The hybrid's gaps of these glasses can miss those of real films by about 2 eV either way. Silica's is 9.9 eV against a measured 8.9 (Afanas'ev and Stesmans, 2000), and MgO's barriers on GaN are 2.3 eV for holes and 0.1 for electrons, against a measured 1.2 and 2.8 (Supardan and colleagues, 2019)."], "quench_ps": 13.8, "partly_crystallised": false, "strongest_bragg_peak_of_the_cations": 0.212, "barriers_ev": {"electrons": 0.567, "holes": 1.243}, "r2scan_gap_at_one_k_point_ev": 2.565, "largest_force_left_ev_angstrom": 0.055, "structure_from_learned_potential": {"lattice_angstrom": [[9.228, 5.328, 0.0], [-9.228, 5.328, 0.0], [0.0, 0.0, 46.352]], "sites_fractional": [["Si", 0.0033, 0.5024, 0.5928], ["Si", 0.163, 0.8358, 0.5915], ["Si", 0.9963, 0.0014, 0.5905], ["Si", 0.1609, 0.3332, 0.5913], ["Si", 0.3319, 0.6753, 0.5932], ["Si", 0.3325, 0.1707, 0.5912], ["Si", 0.4975, 0.5063, 0.5921], ["Si", 0.6671, 0.8386, 0.587], ["Si", 0.497, 0.0039, 0.5913], ["Si", 0.6659, 0.3356, 0.592], ["Si", 0.831, 0.6686, 0.5909], ["Si", 0.8301, 0.1666, 0.5903], ["C", 0.1668, 0.6702, 0.5781], ["C", 0.3305, 0.0031, 0.5779], ["C", 0.165, 0.1681, 0.578], ["C", 0.3305, 0.5049, 0.5791], ["C", 0.4976, 0.8364, 0.5777], ["C", 0.4995, 0.3392, 0.5785], ["C", 0.6639, 0.668, 0.5775], ["C", 0.8336, 0.0037, 0.5756], ["C", 0.6649, 0.1688, 0.5777], ["C", 0.8344, 0.5019, 0.5787], ["C", 0.997, 0.8357, 0.5775], ["C", 0.9965, 0.3343, 0.5777], ["Si", 0.1668, 0.6669, 0.5373], ["Si", 0.3326, 0.0006, 0.5371], ["Si", 0.1664, 0.1668, 0.537], ["Si", 0.3328, 0.5013, 0.5376], ["Si", 0.4986, 0.8336, 0.5367], ["Si", 0.4999, 0.3346, 0.5373], ["Si", 0.666, 0.666, 0.5365], ["Si", 0.8339, 0.0011, 0.5358], ["Si", 0.6664, 0.1672, 0.537], ["Si", 0.8339, 0.5001, 0.5375], ["Si", 0.9996, 0.8337, 0.5369], ["Si", 0.9993, 0.3338, 0.537], ["C", 0.1667, 0.5, 0.5234], ["C", 0.3333, 0.8333, 0.5234], ["C", 0.1667, 1.0, 0.5234], ["C", 0.3333, 0.3333, 0.5234], ["C", 0.5, 0.6667, 0.5234], ["C", 0.5, 0.1667, 0.5234], ["C", 0.6667, 0.5, 0.5234], ["C", 0.8333, 0.8333, 0.5234], ["C", 0.6667, 1.0, 0.5234], ["C", 0.8333, 0.3333, 0.5234], ["C", 0.0, 0.6667, 0.5234], ["C", 0.0, 0.1667, 0.5234], ["Si", 0.1667, 0.5, 0.4826], ["Si", 0.3333, 0.8333, 0.4826], ["Si", 0.1667, 1.0, 0.4826], ["Si", 0.3333, 0.3333, 0.4826], ["Si", 0.5, 0.6667, 0.4826], ["Si", 0.5, 0.1667, 0.4826], ["Si", 0.6667, 0.5, 0.4826], ["Si", 0.8333, 0.8333, 0.4826], ["Si", 0.6667, 1.0, 0.4826], ["Si", 0.8333, 0.3333, 0.4826], ["Si", 0.0, 0.6667, 0.4826], ["Si", 0.0, 0.1667, 0.4826], ["C", 0.1667, 0.6667, 0.469], ["C", 0.3333, 0.0, 0.469], ["C", 0.1667, 0.1667, 0.469], ["C", 0.3333, 0.5, 0.469], ["C", 0.5, 0.8333, 0.469], ["C", 0.5, 0.3333, 0.469], ["C", 0.6667, 0.6667, 0.469], ["C", 0.8333, 0.0, 0.469], ["C", 0.6667, 0.1667, 0.469], ["C", 0.8333, 0.5, 0.469], ["C", 0.0, 0.8333, 0.469], ["C", 0.0, 0.3333, 0.469], ["Si", 0.1667, 0.6667, 0.4282], ["Si", 0.3333, 0.0, 0.4282], ["Si", 0.1667, 0.1667, 0.4282], ["Si", 0.3333, 0.5, 0.4282], ["Si", 0.5, 0.8333, 0.4282], ["Si", 0.5, 0.3333, 0.4282], ["Si", 0.6667, 0.6667, 0.4282], ["Si", 0.8333, 0.0, 0.4282], ["Si", 0.6667, 0.1667, 0.4282], ["Si", 0.8333, 0.5, 0.4282], ["Si", 0.0, 0.8333, 0.4282], ["Si", 0.0, 0.3333, 0.4282], ["C", 1.0, 0.5, 0.4148], ["C", 0.1667, 0.8333, 0.4148], ["C", 0.0, 0.0, 0.4148], ["C", 0.1667, 0.3333, 0.4148], ["C", 0.3333, 0.6667, 0.4148], ["C", 0.3333, 0.1667, 0.4148], ["C", 0.5, 0.5, 0.4148], ["C", 0.6667, 0.8333, 0.4148], ["C", 0.5, 1.0, 0.4148], ["C", 0.6667, 0.3333, 0.4148], ["C", 0.8333, 0.6667, 0.4148], ["C", 0.8333, 0.1667, 0.4148], ["Si", 1.0, 0.5, 0.3739], ["Si", 0.1667, 0.8333, 0.3739], ["Si", 0.0, 0.0, 0.3739], ["Si", 0.1667, 0.3333, 0.3739], ["Si", 0.3333, 0.6667, 0.3739], ["Si", 0.3333, 0.1667, 0.3739], ["Si", 0.5, 0.5, 0.3739], ["Si", 0.6667, 0.8333, 0.3739], ["Si", 0.5, 1.0, 0.3739], ["Si", 0.6667, 0.3333, 0.3739], ["Si", 0.8333, 0.6667, 0.3739], ["Si", 0.8333, 0.1667, 0.3739], ["C", 0.1667, 0.6667, 0.3603], ["C", 0.3333, 0.0, 0.3603], ["C", 0.1667, 0.1667, 0.3603], ["C", 0.3333, 0.5, 0.3603], ["C", 0.5, 0.8333, 0.3603], ["C", 0.5, 0.3333, 0.3603], ["C", 0.6667, 0.6667, 0.3603], ["C", 0.8333, 0.0, 0.3603], ["C", 0.6667, 0.1667, 0.3603], ["C", 0.8333, 0.5, 0.3603], ["C", 0.0, 0.8333, 0.3603], ["C", 0.0, 0.3333, 0.3603], ["H", 0.1667, 0.6667, 0.3372], ["H", 0.3333, 0.0, 0.3372], ["H", 0.1667, 0.1667, 0.3372], ["H", 0.3333, 0.5, 0.3372], ["H", 0.5, 0.8333, 0.3372], ["H", 0.5, 0.3333, 0.3372], ["H", 0.6667, 0.6667, 0.3372], ["H", 0.8333, 0.0, 0.3372], ["H", 0.6667, 0.1667, 0.3372], ["H", 0.8333, 0.5, 0.3372], ["H", 0.0, 0.8333, 0.3372], ["H", 0.0, 0.3333, 0.3372], ["Si", 0.0018, 0.5021, 0.0009], ["Si", 0.1791, 0.8426, 0.9976], ["Si", 0.0027, 0.0041, 0.0005], ["Si", 0.1657, 0.333, 0.002], ["Si", 0.3335, 0.6644, 0.9999], ["Si", 0.3359, 0.1678, 0.0009], ["Si", 0.494, 0.4982, 0.9983], ["Si", 0.6704, 0.8348, 0.9983], ["Si", 0.5047, 0.0042, 0.0025], ["Si", 0.6693, 0.334, 0.0012], ["Si", 0.8362, 0.6629, 0.998], ["Si", 0.8297, 0.1649, 0.0007], ["C", 0.17, 0.6713, 0.0124], ["C", 0.3367, 0.0025, 0.0149], ["C", 0.1691, 0.1677, 0.0141], ["C", 0.3333, 0.5003, 0.0148], ["C", 0.5021, 0.8329, 0.0124], ["C", 0.5013, 0.3363, 0.0129], ["C", 0.6673, 0.6651, 0.0108], ["C", 0.8338, 0.9999, 0.0139], ["C", 0.6684, 0.1683, 0.0153], ["C", 0.8355, 0.5016, 0.0147], ["C", 0.0042, 0.8341, 0.0108], ["C", 0.9982, 0.3326, 0.0136], ["Si", 0.1674, 0.6681, 0.0538], ["Si", 0.3334, 0.0001, 0.0549], ["Si", 0.1672, 0.1668, 0.0547], ["Si", 0.3337, 0.5002, 0.0548], ["Si", 0.5005, 0.8329, 0.054], ["Si", 0.5001, 0.3343, 0.0541], ["Si", 0.6668, 0.6661, 0.0532], ["Si", 0.8331, 0.9997, 0.0543], ["Si", 0.6672, 0.1672, 0.0552], ["Si", 0.8337, 0.5007, 0.0547], ["Si", 0.0009, 0.833, 0.0533], ["Si", 0.9993, 0.3331, 0.0545], ["C", 0.1667, 0.5, 0.0678], ["C", 0.3333, 0.8333, 0.0678], ["C", 0.1667, 1.0, 0.0678], ["C", 0.3333, 0.3333, 0.0678], ["C", 0.5, 0.6667, 0.0678], ["C", 0.5, 0.1667, 0.0678], ["C", 0.6667, 0.5, 0.0678], ["C", 0.8333, 0.8333, 0.0678], ["C", 0.6667, 1.0, 0.0678], ["C", 0.8333, 0.3333, 0.0678], ["C", 0.0, 0.6667, 0.0678], ["C", 0.0, 0.1667, 0.0678], ["Si", 0.1667, 0.5, 0.1086], ["Si", 0.3333, 0.8333, 0.1086], ["Si", 0.1667, 1.0, 0.1086], ["Si", 0.3333, 0.3333, 0.1086], ["Si", 0.5, 0.6667, 0.1086], ["Si", 0.5, 0.1667, 0.1086], ["Si", 0.6667, 0.5, 0.1086], ["Si", 0.8333, 0.8333, 0.1086], ["Si", 0.6667, 1.0, 0.1086], ["Si", 0.8333, 0.3333, 0.1086], ["Si", 0.0, 0.6667, 0.1086], ["Si", 0.0, 0.1667, 0.1086], ["C", 0.1667, 0.6667, 0.1222], ["C", 0.3333, 0.0, 0.1222], ["C", 0.1667, 0.1667, 0.1222], ["C", 0.3333, 0.5, 0.1222], ["C", 0.5, 0.8333, 0.1222], ["C", 0.5, 0.3333, 0.1222], ["C", 0.6667, 0.6667, 0.1222], ["C", 0.8333, 0.0, 0.1222], ["C", 0.6667, 0.1667, 0.1222], ["C", 0.8333, 0.5, 0.1222], ["C", 0.0, 0.8333, 0.1222], ["C", 0.0, 0.3333, 0.1222], ["Si", 0.1667, 0.6667, 0.163], ["Si", 0.3333, 0.0, 0.163], ["Si", 0.1667, 0.1667, 0.163], ["Si", 0.3333, 0.5, 0.163], ["Si", 0.5, 0.8333, 0.163], ["Si", 0.5, 0.3333, 0.163], ["Si", 0.6667, 0.6667, 0.163], ["Si", 0.8333, 0.0, 0.163], ["Si", 0.6667, 0.1667, 0.163], ["Si", 0.8333, 0.5, 0.163], ["Si", 0.0, 0.8333, 0.163], ["Si", 0.0, 0.3333, 0.163], ["C", 1.0, 0.5, 0.1764], ["C", 0.1667, 0.8333, 0.1764], ["C", 0.0, 0.0, 0.1764], ["C", 0.1667, 0.3333, 0.1764], ["C", 0.3333, 0.6667, 0.1764], ["C", 0.3333, 0.1667, 0.1764], ["C", 0.5, 0.5, 0.1764], ["C", 0.6667, 0.8333, 0.1764], ["C", 0.5, 1.0, 0.1764], ["C", 0.6667, 0.3333, 0.1764], ["C", 0.8333, 0.6667, 0.1764], ["C", 0.8333, 0.1667, 0.1764], ["Si", 1.0, 0.5, 0.2173], ["Si", 0.1667, 0.8333, 0.2173], ["Si", 0.0, 0.0, 0.2173], ["Si", 0.1667, 0.3333, 0.2173], ["Si", 0.3333, 0.6667, 0.2173], ["Si", 0.3333, 0.1667, 0.2173], ["Si", 0.5, 0.5, 0.2173], ["Si", 0.6667, 0.8333, 0.2173], ["Si", 0.5, 1.0, 0.2173], ["Si", 0.6667, 0.3333, 0.2173], ["Si", 0.8333, 0.6667, 0.2173], ["Si", 0.8333, 0.1667, 0.2173], ["C", 0.1667, 0.6667, 0.2309], ["C", 0.3333, 0.0, 0.2309], ["C", 0.1667, 0.1667, 0.2309], ["C", 0.3333, 0.5, 0.2309], ["C", 0.5, 0.8333, 0.2309], ["C", 0.5, 0.3333, 0.2309], ["C", 0.6667, 0.6667, 0.2309], ["C", 0.8333, 0.0, 0.2309], ["C", 0.6667, 0.1667, 0.2309], ["C", 0.8333, 0.5, 0.2309], ["C", 0.0, 0.8333, 0.2309], ["C", 0.0, 0.3333, 0.2309], ["H", 0.1667, 0.6667, 0.254], ["H", 0.3333, 0.0, 0.254], ["H", 0.1667, 0.1667, 0.254], ["H", 0.3333, 0.5, 0.254], ["H", 0.5, 0.8333, 0.254], ["H", 0.5, 0.3333, 0.254], ["H", 0.6667, 0.6667, 0.254], ["H", 0.8333, 0.0, 0.254], ["H", 0.6667, 0.1667, 0.254], ["H", 0.8333, 0.5, 0.254], ["H", 0.0, 0.8333, 0.254], ["H", 0.0, 0.3333, 0.254], ["O", 0.7177, 0.1697, 0.7299], ["Si", 0.5845, 0.4693, 0.7005], ["N", 0.4887, 0.3228, 0.6799], ["Si", 0.8224, 0.0759, 0.8187], ["N", 0.2742, 0.7214, 0.817], ["O", 0.9681, 0.9881, 0.7713], ["O", 0.8556, 0.1634, 0.9131], ["N", 0.2452, 0.52, 0.6712], ["O", 0.1801, 0.9449, 0.7273], ["O", 0.248, 0.461, 0.9186], ["N", 0.2037, 0.2697, 0.7445], ["N", 0.4635, 0.1015, 0.9194], ["O", 0.4048, 0.9682, 0.8547], ["O", 0.3409, 0.1549, 0.9657], ["Zr", 0.3985, 0.4877, 0.7647], ["O", 0.0045, 0.0222, 0.9656], ["O", 0.4434, 0.3626, 0.8716], ["Zr", 0.8359, 0.8206, 0.7048], ["N", 0.778, 0.9395, 0.6735], ["Si", 0.7584, 0.5478, 0.751], ["O", 0.6195, 0.2551, 0.8642], ["O", 0.028, 0.6815, 0.8449], ["O", 0.1846, 0.9672, 0.883], ["O", 0.9673, 0.9184, 0.8526], ["O", 0.8337, 0.4184, 0.9194], ["Zr", 0.0589, 0.8588, 0.7695], ["Zr", 0.4747, 0.7443, 0.8273], ["O", 0.4514, 0.4414, 0.7231], ["N", 0.7224, 0.8819, 0.7325], ["Zr", 0.8358, 0.3404, 0.6989], ["O", 0.8255, 0.1403, 0.6259], ["O", 0.6624, 0.1515, 0.6788], ["Si", 0.3114, 0.7009, 0.6653], ["O", 0.4555, 0.4896, 0.963], ["O", 0.5082, 0.0254, 0.967], ["N", 0.4956, 0.705, 0.785], ["Zr", 0.8508, 0.9955, 0.9395], ["O", 0.1139, 0.4119, 0.859], ["N", 0.4224, 0.553, 0.8436], ["Si", 0.1863, 0.8953, 0.6935], ["O", 0.285, 0.1361, 0.8389], ["O", 0.4783, 0.9302, 0.7482], ["O", 0.6924, 0.4415, 0.7223], ["O", 0.7879, 0.106, 0.785], ["O", 0.3398, 0.1864, 0.6272], ["O", 0.3284, 0.0437, 0.6837], ["Zr", 0.6896, 0.2048, 0.9332], ["Si", 0.9969, 0.4879, 0.7621], ["Si", 0.0507, 0.9999, 0.8827], ["O", 0.9837, 0.3155, 0.6758], ["N", 0.0223, 0.507, 0.63], ["Si", 0.8305, 0.0018, 0.6398], ["O", 0.325, 0.6388, 0.9647], ["O", 0.8098, 0.1491, 0.9653], ["O", 0.9273, 0.9306, 0.9075], ["O", 0.5232, 0.3922, 0.819], ["O", 0.6868, 0.8565, 0.6229], ["O", 0.2636, 0.3118, 0.7985], ["Zr", 0.3216, 0.3351, 0.6525], ["O", 0.8849, 0.5259, 0.6819], ["Zr", 0.98, 0.6671, 0.6505], ["N", 0.8647, 0.7243, 0.7428], ["Zr", 0.4156, 0.1395, 0.8781], ["Zr", 0.2149, 0.8866, 0.8364], ["N", 0.73, 0.8887, 0.823], ["Zr", 0.0491, 0.2184, 0.777], ["O", 0.9923, 0.5053, 0.9656], ["N", 0.6686, 0.6381, 0.6867], ["N", 0.7279, 0.6301, 0.8495], ["O", 0.4923, 0.5228, 0.6287], ["O", 0.628, 0.56, 0.7674], ["N", 0.1519, 0.3271, 0.6279], ["Zr", 0.3868, 0.1946, 0.7991], ["Si", 0.8583, 0.6028, 0.8311], ["N", 0.6906, 0.3411, 0.9649], ["Zr", 0.7341, 0.8013, 0.7716], ["Si", 0.3704, 0.0324, 0.9506], ["Zr", 0.325, 0.2017, 0.718], ["O", 0.9708, 0.9991, 0.6261], ["N", 0.0568, 0.4214, 0.7889], ["Si", 0.0894, 0.4151, 0.6489], ["O", 0.8287, 0.461, 0.7671], ["N", 0.4753, 0.7984, 0.6807], ["Si", 0.3066, 0.4873, 0.9513], ["O", 0.8414, 0.6365, 0.9624], ["O", 0.7701, 0.1592, 0.8404], ["Zr", 0.6333, 0.9669, 0.705], ["N", 0.839, 0.438, 0.8277], ["O", 0.2044, 0.2437, 0.688], ["N", 0.89, 0.7444, 0.8057], ["N", 0.2988, 0.5766, 0.7421], ["Zr", 0.5814, 0.716, 0.6573], ["O", 0.096, 0.6697, 0.7628], ["O", 0.1471, 0.8253, 0.6261], ["Zr", 0.0605, 0.3197, 0.8988], ["Zr", 0.0789, 0.5227, 0.8276], ["Zr", 0.5165, 0.1656, 0.6541], ["Si", 0.546, 0.4938, 0.8474], ["Zr", 0.6075, 0.1248, 0.7647], ["O", 0.8261, 0.6666, 0.6261], ["Zr", 0.2488, 0.3145, 0.8462], ["O", 0.6535, 0.3215, 0.6269], ["O", 0.2009, 0.7557, 0.6794], ["O", 0.4594, 0.2021, 0.7554], ["Zr", 0.3258, 0.7411, 0.7686], ["O", 0.9998, 0.1567, 0.8203], ["O", 0.6852, 0.8464, 0.9629], ["Si", 0.7043, 0.2676, 0.8347], ["O", 0.2257, 0.8786, 0.9624], ["O", 0.3498, 0.7047, 0.6293], ["N", 0.1197, 0.1857, 0.8826], ["O", 0.0244, 0.8454, 0.6812], ["Si", 0.8428, 0.489, 0.9512], ["N", 0.9926, 0.3988, 0.7314], ["O", 0.4888, 0.0108, 0.626], ["N", 0.2464, 0.9655, 0.7937], ["Si", 0.8251, 0.8076, 0.8342], ["O", 0.1713, 0.3447, 0.9668], ["O", 0.5852, 0.1866, 0.8071], ["Zr", 0.172, 0.4055, 0.7134]]}, "structure_after_r2scan": {"lattice_angstrom": [[9.228, 5.328, 0.0], [-9.228, 5.328, 0.0], [0.0, 0.0, 46.352]], "sites_fractional": [["Si", 0.0041, 0.4987, 0.5927], ["Si", 0.1626, 0.8319, 0.5915], ["Si", 0.9968, 0.9985, 0.5904], ["Si", 0.1612, 0.3298, 0.5911], ["Si", 0.3325, 0.6715, 0.593], ["Si", 0.3323, 0.1669, 0.5909], ["Si", 0.4969, 0.502, 0.5919], ["Si", 0.6674, 0.8357, 0.5872], ["Si", 0.4967, 1.0, 0.5911], ["Si", 0.6656, 0.3319, 0.5922], ["Si", 0.8308, 0.6659, 0.5909], ["Si", 0.83, 0.1625, 0.5905], ["C", 0.1671, 0.6673, 0.578], ["C", 0.3302, 0.9996, 0.5778], ["C", 0.1653, 0.1651, 0.5778], ["C", 0.3304, 0.5017, 0.5789], ["C", 0.4982, 0.8336, 0.5777], ["C", 0.4996, 0.3359, 0.5784], ["C", 0.6638, 0.6653, 0.5775], ["C", 0.8336, 0.0007, 0.5756], ["C", 0.6653, 0.1659, 0.5778], ["C", 0.8343, 0.4992, 0.579], ["C", 0.997, 0.8329, 0.5774], ["C", 0.9962, 0.3306, 0.5777], ["Si", 0.1669, 0.6665, 0.5373], ["Si", 0.3325, 0.9999, 0.5371], ["Si", 0.1664, 0.1661, 0.537], ["Si", 0.3327, 0.5007, 0.5375], ["Si", 0.4988, 0.8331, 0.5368], ["Si", 0.5, 0.334, 0.5373], ["Si", 0.6659, 0.6655, 0.5366], ["Si", 0.8338, 0.0006, 0.5358], ["Si", 0.6666, 0.1667, 0.5371], ["Si", 0.8339, 0.4995, 0.5376], ["Si", 0.9996, 0.8333, 0.5369], ["Si", 0.999, 0.333, 0.537], ["C", 0.1667, 0.5, 0.5234], ["C", 0.3333, 0.8333, 0.5234], ["C", 0.1667, 1.0, 0.5234], ["C", 0.3333, 0.3333, 0.5234], ["C", 0.5, 0.6667, 0.5234], ["C", 0.5, 0.1667, 0.5234], ["C", 0.6667, 0.5, 0.5234], ["C", 0.8333, 0.8333, 0.5234], ["C", 0.6667, 1.0, 0.5234], ["C", 0.8333, 0.3333, 0.5234], ["C", 0.0, 0.6667, 0.5234], ["C", 0.0, 0.1667, 0.5234], ["Si", 0.1667, 0.5, 0.4826], ["Si", 0.3333, 0.8333, 0.4826], ["Si", 0.1667, 1.0, 0.4826], ["Si", 0.3333, 0.3333, 0.4826], ["Si", 0.5, 0.6667, 0.4826], ["Si", 0.5, 0.1667, 0.4826], ["Si", 0.6667, 0.5, 0.4826], ["Si", 0.8333, 0.8333, 0.4826], ["Si", 0.6667, 1.0, 0.4826], ["Si", 0.8333, 0.3333, 0.4826], ["Si", 0.0, 0.6667, 0.4826], ["Si", 0.0, 0.1667, 0.4826], ["C", 0.1667, 0.6667, 0.469], ["C", 0.3333, 0.0, 0.469], ["C", 0.1667, 0.1667, 0.469], ["C", 0.3333, 0.5, 0.469], ["C", 0.5, 0.8333, 0.469], ["C", 0.5, 0.3333, 0.469], ["C", 0.6667, 0.6667, 0.469], ["C", 0.8333, 0.0, 0.469], ["C", 0.6667, 0.1667, 0.469], ["C", 0.8333, 0.5, 0.469], ["C", 0.0, 0.8333, 0.469], ["C", 0.0, 0.3333, 0.469], ["Si", 0.1667, 0.6667, 0.4282], ["Si", 0.3333, 0.0, 0.4282], ["Si", 0.1667, 0.1667, 0.4282], ["Si", 0.3333, 0.5, 0.4282], ["Si", 0.5, 0.8333, 0.4282], ["Si", 0.5, 0.3333, 0.4282], ["Si", 0.6667, 0.6667, 0.4282], ["Si", 0.8333, 0.0, 0.4282], ["Si", 0.6667, 0.1667, 0.4282], ["Si", 0.8333, 0.5, 0.4282], ["Si", 0.0, 0.8333, 0.4282], ["Si", 0.0, 0.3333, 0.4282], ["C", 1.0, 0.5, 0.4148], ["C", 0.1667, 0.8333, 0.4148], ["C", 0.0, 0.0, 0.4148], ["C", 0.1667, 0.3333, 0.4148], ["C", 0.3333, 0.6667, 0.4148], ["C", 0.3333, 0.1667, 0.4148], ["C", 0.5, 0.5, 0.4148], ["C", 0.6667, 0.8333, 0.4148], ["C", 0.5, 1.0, 0.4148], ["C", 0.6667, 0.3333, 0.4148], ["C", 0.8333, 0.6667, 0.4148], ["C", 0.8333, 0.1667, 0.4148], ["Si", 1.0, 0.5, 0.3739], ["Si", 0.1667, 0.8333, 0.3739], ["Si", 0.0, 0.0, 0.3739], ["Si", 0.1667, 0.3333, 0.3739], ["Si", 0.3333, 0.6667, 0.3739], ["Si", 0.3333, 0.1667, 0.3739], ["Si", 0.5, 0.5, 0.3739], ["Si", 0.6667, 0.8333, 0.3739], ["Si", 0.5, 1.0, 0.3739], ["Si", 0.6667, 0.3333, 0.3739], ["Si", 0.8333, 0.6667, 0.3739], ["Si", 0.8333, 0.1667, 0.3739], ["C", 0.1667, 0.6667, 0.3603], ["C", 0.3333, 0.0, 0.3603], ["C", 0.1667, 0.1667, 0.3603], ["C", 0.3333, 0.5, 0.3603], ["C", 0.5, 0.8333, 0.3603], ["C", 0.5, 0.3333, 0.3603], ["C", 0.6667, 0.6667, 0.3603], ["C", 0.8333, 0.0, 0.3603], ["C", 0.6667, 0.1667, 0.3603], ["C", 0.8333, 0.5, 0.3603], ["C", 0.0, 0.8333, 0.3603], ["C", 0.0, 0.3333, 0.3603], ["H", 0.1667, 0.6667, 0.3372], ["H", 0.3333, 0.0, 0.3372], ["H", 0.1667, 0.1667, 0.3372], ["H", 0.3333, 0.5, 0.3372], ["H", 0.5, 0.8333, 0.3372], ["H", 0.5, 0.3333, 0.3372], ["H", 0.6667, 0.6667, 0.3372], ["H", 0.8333, 0.0, 0.3372], ["H", 0.6667, 0.1667, 0.3372], ["H", 0.8333, 0.5, 0.3372], ["H", 0.0, 0.8333, 0.3372], ["H", 0.0, 0.3333, 0.3372], ["Si", 0.0006, 0.5008, 0.0005], ["Si", 0.1779, 0.8401, 0.9977], ["Si", 0.0024, 0.0029, 0.0004], ["Si", 0.1653, 0.3318, 0.0017], ["Si", 0.3329, 0.6624, 0.9995], ["Si", 0.3353, 0.166, 0.0008], ["Si", 0.4943, 0.4966, 0.9987], ["Si", 0.6695, 0.8327, 0.9985], ["Si", 0.5042, 0.0026, 0.0025], ["Si", 0.6684, 0.3318, 0.0013], ["Si", 0.8345, 0.6613, 0.9982], ["Si", 0.8289, 0.1628, 0.0005], ["C", 0.1694, 0.6691, 0.0122], ["C", 0.336, 0.0008, 0.0149], ["C", 0.1688, 0.1667, 0.0139], ["C", 0.3327, 0.4988, 0.0147], ["C", 0.5012, 0.8314, 0.0123], ["C", 0.5005, 0.3343, 0.013], ["C", 0.6668, 0.6637, 0.0112], ["C", 0.8336, 0.9984, 0.0139], ["C", 0.668, 0.1664, 0.0153], ["C", 0.8349, 0.5004, 0.0147], ["C", 0.0033, 0.8327, 0.0107], ["C", 0.9978, 0.3316, 0.0132], ["Si", 0.1673, 0.6676, 0.0537], ["Si", 0.3333, 0.9998, 0.0548], ["Si", 0.1672, 0.1667, 0.0545], ["Si", 0.3335, 0.4999, 0.0547], ["Si", 0.5002, 0.8325, 0.0539], ["Si", 0.5, 0.3339, 0.0541], ["Si", 0.6666, 0.6658, 0.0533], ["Si", 0.833, 0.9995, 0.0543], ["Si", 0.6671, 0.1668, 0.0551], ["Si", 0.8335, 0.5003, 0.0546], ["Si", 0.0007, 0.8326, 0.0532], ["Si", 0.999, 0.3328, 0.0542], ["C", 0.1667, 0.5, 0.0678], ["C", 0.3333, 0.8333, 0.0678], ["C", 0.1667, 1.0, 0.0678], ["C", 0.3333, 0.3333, 0.0678], ["C", 0.5, 0.6667, 0.0678], ["C", 0.5, 0.1667, 0.0678], ["C", 0.6667, 0.5, 0.0678], ["C", 0.8333, 0.8333, 0.0678], ["C", 0.6667, 1.0, 0.0678], ["C", 0.8333, 0.3333, 0.0678], ["C", 0.0, 0.6667, 0.0678], ["C", 0.0, 0.1667, 0.0678], ["Si", 0.1667, 0.5, 0.1086], ["Si", 0.3333, 0.8333, 0.1086], ["Si", 0.1667, 1.0, 0.1086], ["Si", 0.3333, 0.3333, 0.1086], ["Si", 0.5, 0.6667, 0.1086], ["Si", 0.5, 0.1667, 0.1086], ["Si", 0.6667, 0.5, 0.1086], ["Si", 0.8333, 0.8333, 0.1086], ["Si", 0.6667, 1.0, 0.1086], ["Si", 0.8333, 0.3333, 0.1086], ["Si", 0.0, 0.6667, 0.1086], ["Si", 0.0, 0.1667, 0.1086], ["C", 0.1667, 0.6667, 0.1222], ["C", 0.3333, 0.0, 0.1222], ["C", 0.1667, 0.1667, 0.1222], ["C", 0.3333, 0.5, 0.1222], ["C", 0.5, 0.8333, 0.1222], ["C", 0.5, 0.3333, 0.1222], ["C", 0.6667, 0.6667, 0.1222], ["C", 0.8333, 0.0, 0.1222], ["C", 0.6667, 0.1667, 0.1222], ["C", 0.8333, 0.5, 0.1222], ["C", 0.0, 0.8333, 0.1222], ["C", 0.0, 0.3333, 0.1222], ["Si", 0.1667, 0.6667, 0.163], ["Si", 0.3333, 0.0, 0.163], ["Si", 0.1667, 0.1667, 0.163], ["Si", 0.3333, 0.5, 0.163], ["Si", 0.5, 0.8333, 0.163], ["Si", 0.5, 0.3333, 0.163], ["Si", 0.6667, 0.6667, 0.163], ["Si", 0.8333, 0.0, 0.163], ["Si", 0.6667, 0.1667, 0.163], ["Si", 0.8333, 0.5, 0.163], ["Si", 0.0, 0.8333, 0.163], ["Si", 0.0, 0.3333, 0.163], ["C", 1.0, 0.5, 0.1764], ["C", 0.1667, 0.8333, 0.1764], ["C", 0.0, 0.0, 0.1764], ["C", 0.1667, 0.3333, 0.1764], ["C", 0.3333, 0.6667, 0.1764], ["C", 0.3333, 0.1667, 0.1764], ["C", 0.5, 0.5, 0.1764], ["C", 0.6667, 0.8333, 0.1764], ["C", 0.5, 1.0, 0.1764], ["C", 0.6667, 0.3333, 0.1764], ["C", 0.8333, 0.6667, 0.1764], ["C", 0.8333, 0.1667, 0.1764], ["Si", 1.0, 0.5, 0.2173], ["Si", 0.1667, 0.8333, 0.2173], ["Si", 0.0, 0.0, 0.2173], ["Si", 0.1667, 0.3333, 0.2173], ["Si", 0.3333, 0.6667, 0.2173], ["Si", 0.3333, 0.1667, 0.2173], ["Si", 0.5, 0.5, 0.2173], ["Si", 0.6667, 0.8333, 0.2173], ["Si", 0.5, 1.0, 0.2173], ["Si", 0.6667, 0.3333, 0.2173], ["Si", 0.8333, 0.6667, 0.2173], ["Si", 0.8333, 0.1667, 0.2173], ["C", 0.1667, 0.6667, 0.2309], ["C", 0.3333, 0.0, 0.2309], ["C", 0.1667, 0.1667, 0.2309], ["C", 0.3333, 0.5, 0.2309], ["C", 0.5, 0.8333, 0.2309], ["C", 0.5, 0.3333, 0.2309], ["C", 0.6667, 0.6667, 0.2309], ["C", 0.8333, 0.0, 0.2309], ["C", 0.6667, 0.1667, 0.2309], ["C", 0.8333, 0.5, 0.2309], ["C", 0.0, 0.8333, 0.2309], ["C", 0.0, 0.3333, 0.2309], ["H", 0.1667, 0.6667, 0.254], ["H", 0.3333, 0.0, 0.254], ["H", 0.1667, 0.1667, 0.254], ["H", 0.3333, 0.5, 0.254], ["H", 0.5, 0.8333, 0.254], ["H", 0.5, 0.3333, 0.254], ["H", 0.6667, 0.6667, 0.254], ["H", 0.8333, 0.0, 0.254], ["H", 0.6667, 0.1667, 0.254], ["H", 0.8333, 0.5, 0.254], ["H", 0.0, 0.8333, 0.254], ["H", 0.0, 0.3333, 0.254], ["O", 0.7306, 0.154, 0.7297], ["Si", 0.5838, 0.4571, 0.7007], ["N", 0.4858, 0.3119, 0.6801], ["Si", 0.8254, 0.0505, 0.8188], ["N", 0.2752, 0.6948, 0.8172], ["O", 0.972, 0.9665, 0.7715], ["O", 0.8659, 0.1605, 0.9132], ["N", 0.2445, 0.5089, 0.671], ["O", 0.1827, 0.9256, 0.7275], ["O", 0.2612, 0.4552, 0.9179], ["N", 0.2004, 0.2549, 0.7437], ["N", 0.4623, 0.0935, 0.9195], ["O", 0.4011, 0.943, 0.8553], ["O", 0.3402, 0.151, 0.9657], ["Zr", 0.399, 0.4712, 0.7654], ["O", 0.0048, 0.0214, 0.9654], ["O", 0.4413, 0.3362, 0.8704], ["Zr", 0.8389, 0.8044, 0.7052], ["N", 0.7821, 0.9279, 0.6736], ["Si", 0.7569, 0.5291, 0.7513], ["O", 0.6195, 0.2269, 0.8644], ["O", 0.0299, 0.6523, 0.8454], ["O", 0.1823, 0.9416, 0.8833], ["O", 0.9616, 0.8921, 0.8543], ["O", 0.8247, 0.4158, 0.9194], ["Zr", 0.0617, 0.8355, 0.7699], ["Zr", 0.4741, 0.7159, 0.8272], ["O", 0.4518, 0.427, 0.7238], ["N", 0.7245, 0.865, 0.7324], ["Zr", 0.8351, 0.3306, 0.6983], ["O", 0.8258, 0.1338, 0.6261], ["O", 0.6577, 0.1403, 0.6792], ["Si", 0.3154, 0.6901, 0.6651], ["O", 0.4586, 0.487, 0.9634], ["O", 0.5085, 0.0241, 0.967], ["N", 0.4987, 0.6917, 0.7844], ["Zr", 0.8491, 0.9866, 0.9396], ["O", 0.1165, 0.3872, 0.8589], ["N", 0.418, 0.518, 0.8402], ["Si", 0.1891, 0.8825, 0.6935], ["O", 0.2806, 0.1064, 0.8381], ["O", 0.4843, 0.9166, 0.7479], ["O", 0.6915, 0.4257, 0.7221], ["O", 0.7908, 0.0778, 0.785], ["O", 0.3391, 0.1792, 0.6269], ["O", 0.3273, 0.0334, 0.6833], ["Zr", 0.6903, 0.2025, 0.9335], ["Si", 0.9953, 0.4672, 0.7622], ["Si", 0.0492, 0.9759, 0.8839], ["O", 0.9804, 0.3042, 0.675], ["N", 0.0232, 0.5006, 0.63], ["Si", 0.8327, 0.9958, 0.6399], ["O", 0.3257, 0.635, 0.9643], ["O", 0.8068, 0.1432, 0.9651], ["O", 0.9274, 0.9136, 0.909], ["O", 0.5296, 0.361, 0.8185], ["O", 0.6884, 0.8525, 0.623], ["O", 0.2667, 0.2823, 0.7972], ["Zr", 0.3171, 0.3235, 0.6525], ["O", 0.8837, 0.5165, 0.6813], ["Zr", 0.9793, 0.659, 0.6502], ["N", 0.8644, 0.706, 0.743], ["Zr", 0.4134, 0.1181, 0.8779], ["Zr", 0.2142, 0.861, 0.8369], ["N", 0.7324, 0.8634, 0.8226], ["Zr", 0.0514, 0.1933, 0.7769], ["O", 0.9888, 0.5055, 0.9652], ["N", 0.6681, 0.6258, 0.687], ["N", 0.7256, 0.602, 0.8488], ["O", 0.4914, 0.5145, 0.6284], ["O", 0.6279, 0.5421, 0.7681], ["N", 0.1521, 0.3203, 0.6276], ["Zr", 0.3906, 0.1676, 0.7984], ["Si", 0.86, 0.5769, 0.8314], ["N", 0.6897, 0.3371, 0.965], ["Zr", 0.7369, 0.7867, 0.7713], ["Si", 0.3692, 0.0277, 0.9508], ["Zr", 0.3264, 0.1888, 0.7174], ["O", 0.9729, 0.995, 0.626], ["N", 0.0487, 0.3913, 0.7885], ["Si", 0.0885, 0.4069, 0.6488], ["O", 0.8267, 0.4408, 0.7671], ["N", 0.4801, 0.7846, 0.6804], ["Si", 0.3113, 0.4847, 0.9512], ["O", 0.8351, 0.6333, 0.9625], ["O", 0.7719, 0.1327, 0.8404], ["Zr", 0.64, 0.9552, 0.7044], ["N", 0.8398, 0.4111, 0.828], ["O", 0.2036, 0.2304, 0.6878], ["N", 0.8976, 0.7222, 0.8067], ["N", 0.2984, 0.5613, 0.743], ["Zr", 0.5866, 0.7047, 0.6566], ["O", 0.0957, 0.6478, 0.7645], ["O", 0.1446, 0.8179, 0.626], ["Zr", 0.0722, 0.3028, 0.8993], ["Zr", 0.0777, 0.494, 0.8275], ["Zr", 0.5157, 0.1564, 0.6538], ["Si", 0.5448, 0.464, 0.846], ["Zr", 0.617, 0.109, 0.7642], ["O", 0.8258, 0.6632, 0.6263], ["Zr", 0.2431, 0.2817, 0.8451], ["O", 0.653, 0.315, 0.6271], ["O", 0.2057, 0.746, 0.6792], ["O", 0.46, 0.1824, 0.7554], ["Zr", 0.3291, 0.7298, 0.769], ["O", 0.0039, 0.1334, 0.8208], ["O", 0.6841, 0.8411, 0.9631], ["Si", 0.7045, 0.2399, 0.8349], ["O", 0.2251, 0.8741, 0.9625], ["O", 0.3502, 0.6961, 0.6291], ["N", 0.1254, 0.1631, 0.883], ["O", 0.0276, 0.8343, 0.6811], ["Si", 0.8379, 0.487, 0.9511], ["N", 0.9948, 0.3948, 0.7299], ["O", 0.4885, 0.0026, 0.6259], ["N", 0.2517, 0.936, 0.7931], ["Si", 0.8255, 0.7814, 0.8345], ["O", 0.1726, 0.3438, 0.9664], ["O", 0.5884, 0.1575, 0.807], ["Zr", 0.1726, 0.3959, 0.7138]]}, "definitions": "The barrier for holes is the channel's valence edge less the insulator's, and that for electrons is the insulator's conduction edge less the channel's. By our own rule, the glass's valence edge passes over one filled level for every 20 anions, which in oxides usually puts it 0.2 to 0.7 eV under the highest, and with nitrogen can put it further. Its conduction edge passes over up to as many empty levels that are spread over fewer than ten atoms.", "run_times": ["r²SCAN and HSE06 on the channel's crystal (8 atoms): 8 s on 16 vCPUs (Intel Xeon).", "melt, quench and vibrations of the glass with PET-MAD, 6 runs (110 atoms): 3,071 to 3,466 s each on 4 vCPUs (AMD EPYC).", "r²SCAN relaxation of the glass in the DFT code, 6 runs (110 atoms): 198 to 617 s each on 16 vCPUs (AMD EPYC, Intel Xeon).", "levels of the glass in the DFT code, once with HSE06 and twice with dielectric-dependent PBE0, 6 runs (110 atoms): 205 to 353 s each on 16 vCPUs (AMD EPYC, Intel Xeon).", "melt and quench of the insulator on the channel with PET-MAD, 10 runs (288 atoms): 1,504 to 2,338 s each on 16 vCPUs (AMD EPYC).", "r²SCAN relaxation of the stack in the DFT code, 10 runs (384 atoms): 191 to 587 s each on 16 vCPUs (AMD EPYC)."]}